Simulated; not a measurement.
{"formula": "Li2Ca2Ta3O10", "space_group": "I4/mmm", "property": "relaxed structure and formation energy", "method": {"name": "r²SCAN", "program": "dft", "known_error": "On oxides and halides in our tests, it missed measured formation enthalpies by 0.07 eV per atom and volumes by 1% on average. Its competing phases and elements may have used one too. Put on one zero, their energies agreed within 0.13 meV per atom in nine of ten, but about one magnetic run in fifty ended in another state."}, "notes": ["A learned potential took the relaxation's first steps, and DFT finished it. No distortion of lower symmetry was looked for, except any that an order of spins or orbitals brings, so the crystal may be unstable against one.", "The values with spin–orbit coupling rest on a further run, with no atom moved. All the others leave it out.", "The hull is built from a list of measured and predicted phases of these elements, in the same method. Most of those were relaxed by a learned potential and then loosely by DFT, which in a few left the potential's cell as it was.", "In our tests the cohesive energies of 22 transition metals missed by 0.4 eV per atom on average, and a compound carries its elements' errors in proportion.", "The states at the Fermi level are averaged over about 0.1 eV.", "A label such as Ta1 counts that element's sites, in the structure's order.", "The formation energy is relative to bcc Li, fcc Ca, bcc Ta and O₂ molecules.", "Our list of phases has no other structure of this formula, so none was compared."], "values": {"formation_energy_eV_per_atom": -3.037, "energy_above_hull_meV_per_atom": 58, "cohesive_energy_eV_per_atom": 6.54, "band_gap_eV": 0.0, "states_at_fermi_level_per_eV_per_atom": 0.15, "unenhanced_sommerfeld_coefficient_mJ_per_K2_per_mol_of_atoms": 0.36, "density_g_per_cm3": 6.48, "volume_Å3_per_atom": 12.0, "magnetic_order": "none", "formation_energy_with_spin_orbit_eV_per_atom": -3.036, "band_gap_with_spin_orbit_eV": 0.0, "states_at_fermi_level_with_spin_orbit_per_eV_per_atom": 0.12, "dimensions_of_bonding": 3, "is_polar": false, "nearest_neighbours_Å": {"Ta–O": 1.88, "Li–O": 2.06, "Ca–O": 2.52}, "neighbours": {"Li": "6 O (4 at 2.06 and 2 at 2.75 Å)", "Ca": "12 O (4 at 2.52, 4 at 2.81 and 4 at 2.97 Å) [CaO₁₂ cuboctahedron]", "Ta1 and Ta2": "6 O at 1.88 to 2.10 Å [TaO₆ octahedron, uneven bonds, angles 82 to 98°]", "O1 and O2": "2 Ta at 1.96 to 2.10 Å (180° apart) and 4 Ca at 2.81 to 2.97 Å", "O3": "1 Ta at 1.88 Å and 4 Li at 2.06 Å", "O4": "2 Ta at 2.00 Å (164° apart), 2 Ca at 2.52 Å and 1 Li at 2.75 Å"}, "shortest_distances_of_other_pairs_Å": {"Li–Li": 2.79, "Li–Ta": 3.16, "Ca–Ta": 3.35, "Ca–Ca": 3.95, "Ta–Ta": 3.95}, "lowest_mixture_of_other_formulas": [{"formula": "Ca2Ta2O7", "space_group": "P2_1", "share_of_atoms": 0.647, "formation_energy_eV_per_atom": -3.328, "structure_is_by_analogy": true}, {"formula": "Li3TaO4", "space_group": "C2/c", "share_of_atoms": 0.235, "formation_energy_eV_per_atom": -2.71, "structure_is_from": "the Materials Project"}, {"formula": "LiTaO2", "space_group": "P6_3/mmc", "share_of_atoms": 0.118, "formation_energy_eV_per_atom": -2.586, "structure_is_by_analogy": true}], "energy_above_that_mixture_meV_per_atom": 58}, "measured": ["Measured: volume 11.85 Å³/atom (diffraction)."], "structure": {"cell": {"a": 3.951, "c": 26.145}, "sites": [["Li", "4d", 0, 0.5, 0.25], ["Ca", "4e", 0, 0, 0.4152], ["Ta", "2a", 0, 0, 0], ["Ta", "4e", 0, 0, 0.1555], ["O", "4c", 0, 0.5, 0], ["O", "4e", 0, 0, 0.075], ["O", "4e", 0, 0, 0.2272], ["O", "8g", 0, 0.5, 0.1447]], "relaxed_in": "r²SCAN", "before_relaxation": {"source": "a calculated one from the Materials Project", "space_group": "I4/mmm", "cell": {"a": 3.987, "c": 26.532}, "sites": [["Li", "4d", 0, 0.5, 0.25], ["Ca", "4e", 0, 0, 0.4151], ["Ta", "2a", 0, 0, 0], ["Ta", "4e", 0, 0, 0.1545], ["O", "4c", 0, 0.5, 0], ["O", "4e", 0, 0, 0.0748], ["O", "4e", 0, 0, 0.2261], ["O", "8g", 0, 0.5, 0.1445]]}}, "notes_on_the_results": {"notes": ["Through its 6 O, Li shares edges with 4 Li and 4 Ta, and corners with 4 Li (Li–O–Li 146°) and 4 Ca. Through its 12 O, Ca shares faces with 5 Ca and 8 Ta, and corners with 4 Li and 8 Ca. Through its 6 O, Ta1 shares faces with 8 Ca, and corners with 6 Ta (Ta–O–Ta 180°). Through its 6 O, Ta2 shares faces with 4 Ca, edges with 4 Li, and corners with 5 Ta (Ta–O–Ta 164 to 180°).", "The relaxed crystal is itself among the listed phases, one from the Materials Project, and the Materials Project or the COD lists a sample in its space group.", "No lower state came from starting with parallel or opposed spins."]}, "run_times": {"relaxation_and_ground_state": ["r²SCAN single point, 7 runs (17 atoms): from 8 s (128 k-points, light settings) to 19 s (484 k-points) on 4 vCPUs (AMD EPYC), summing to 98 s.", "r²SCAN single point, 4 runs (34 atoms, spin-polarised, light settings): from 10 s (64 k-points) to 15 s (100 k-points) on 16 vCPUs (AMD EPYC), summing to 49 s.", "r²SCAN relaxation, 2 runs (17 atoms): 10 s (200 k-points, 8 steps) and 21 s (484 k-points, 6 steps) on 16 vCPUs (AMD EPYC).", "r²SCAN single point with band energies (17 atoms, 200 k-points, bands at 119 k-points): 9 s on 16 vCPUs (AMD EPYC).", "r²SCAN single point with density of states (17 atoms, 144 k-points, 1,152-point k-mesh for the density of states): 8 s on 16 vCPUs (AMD EPYC).", "r²SCAN+SOC single point with density of states (17 atoms, 144 k-points, 1,152-point k-mesh for the density of states): 28 s on 16 vCPUs (AMD EPYC).", "Together these used 40 vCPU-minutes."]}}